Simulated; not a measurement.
{"formula": "CuMg2(PO4)2", "space_group": "P-1", "property": "band gap", "method": {"name": "HSE06, without phonons or spin–orbit coupling", "program": "dft", "known_error": "In our tests on nine magnetic oxides of copper, HSE06's gap was always wider than the measured one, by 1.4 eV on average."}, "notes": ["The least direct gap is taken within one spin.", "Excitations within a partly filled d shell can absorb light far below this gap.", "Coordinates of k are in the reciprocal axes of the conventional cell.", "The remaining notes are on the crystal's structure and ground state.", "r²SCAN can choose the wrong magnetic order, or give one to a crystal that really has none."], "caution": "The crystal's structure or ground state is in some doubt; see the notes after the results.", "structure": {"cell": {"a": 4.836, "b": 5.248, "c": 6.42, "alpha": 71.35, "beta": 86.95, "gamma": 68.59}, "sites": [["Cu", "1a", 0, 0, 0], ["Mg", "2i", 0.2849, 0.2459, 0.3082], ["P", "2i", 0.3604, 0.3538, 0.7745], ["O", "2i", 0.1491, 0.6606, 0.6621], ["O", "2i", 0.2377, 0.2232, -0.0041], ["O", "2i", 0.3312, 0.6402, 0.1724], ["O", "2i", 0.399, 0.1586, 0.6316]], "relaxed_in": "r²SCAN", "starting_structure": "a calculated one from the Open Quantum Materials Database"}, "values": {"band_gap_eV": 4.19, "gap_type": "between opposite spins", "valence_top_at": "zone-boundary point k = (0.5, 0, −0.5)", "conduction_bottom_at": "zone-boundary point k = (0.5, 0.5, 0.5)", "least_direct_gap_eV": 4.39, "least_direct_gap_at": "zone-boundary point k = (0.5, 0.5, 0)", "sizes_of_the_largest_moments_within_atomic_spheres_μB": {"Cu": 0.77}}, "ground_state": {"method": "r²SCAN", "program": "dft", "energy_above_hull_meV_per_atom": 0, "band_gap_eV": 1.88, "magnetic_order": "ferromagnetic", "kind_of_order_is_decided_in_this_method": false}, "notes_on_the_results": {"notes": ["The valence top is in the majority spin, and the conduction bottom in the other.", "The remaining notes are on the crystal's structure and ground state.", "The magnetic order is undecided, since the lowest states are too close to rank with confidence.", "The gap depends on the order: in r²SCAN and on the same k-points, another state, with opposed spins and no net moment, has a gap that is 0.07 eV wider."]}, "run_times": {"this_property": ["HSE06 single point with band energies (13 atoms, 60 k-points, bands at 7 k-points, spin-polarised): 41 s on 16 vCPUs (AMD EPYC)."]}}